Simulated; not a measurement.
{"formula": "Hf3Pd2Cu", "space_group": "P4/mmm", "property": "relaxed structure and formation energy", "method": {"name": "r²SCAN", "program": "dft", "known_error": "On alloys and other crystals with few anions or none in our tests, it missed measured formation enthalpies by 0.05 eV per atom and volumes by 1.5% on average. Its competing phases and elements may have used any of our builds. Put on one zero, their energies agreed within 0.13 meV per atom in nine of ten, but about one magnetic run in fifty ended in another state."}, "notes": ["A learned potential took the relaxation's first steps, and DFT finished it. No distortion of lower symmetry was looked for, except any that an order of spins or orbitals brings, so the crystal may be unstable against one.", "The values with spin–orbit coupling rest on a further run, with no atom moved. All the others leave it out.", "The hull is built from a list of measured and predicted phases of these elements, in the same method. Most of those were relaxed by a learned potential and then loosely by DFT, which in a few left the potential's cell as it was.", "In our tests the cohesive energies of 22 transition metals missed by 0.4 eV per atom on average, and a compound carries its elements' errors in proportion.", "The states at the Fermi level are averaged over about 0.1 eV.", "A label such as Hf1 counts that element's sites, in the structure's order.", "The formation energy is relative to hcp Hf, fcc Pd (ferromagnetic in r²SCAN, unlike the real metal; the moments lower that metal by about 10 meV per Pd atom) and fcc Cu.", "Our list of phases has no other structure of this formula, so none was compared."], "caution": "Some of these results are doubtful; see the notes after them.", "values": {"formation_energy_eV_per_atom": -0.433, "energy_above_hull_meV_per_atom": 95, "cohesive_energy_eV_per_atom": 5.63, "band_gap_eV": 0.0, "states_at_fermi_level_per_eV_per_atom": 0.89, "unenhanced_sommerfeld_coefficient_mJ_per_K2_per_mol_of_atoms": 2.1, "density_g_per_cm3": 12.77, "volume_Å3_per_atom": 17.6, "magnetic_order": "none", "list_of_orders": [{"order": "parallel spins", "energy_meV_per_magnetic_atom": -1.5}, {"order": "no moments", "energy_meV_per_magnetic_atom": 0}], "formation_energy_with_spin_orbit_eV_per_atom": -0.437, "band_gap_with_spin_orbit_eV": 0.0, "states_at_fermi_level_with_spin_orbit_per_eV_per_atom": 0.85, "dimensions_of_bonding": 3, "is_polar": false, "nearest_neighbours_Å": {"Hf–Cu": 2.81, "Hf–Pd": 2.85}, "neighbours": {"Hf1": "8 Pd at 2.85 Å and 6 Hf (2 at 3.24 and 4 at 3.33 Å)", "Hf2": "4 Cu at 2.81 Å, 4 Pd at 2.86 Å and 6 Hf (1 at 3.06, 1 at 3.24 and 4 at 3.33 Å)", "Pd": "8 Hf (4 at 2.85 and 4 at 2.86 Å), 1 Cu at 3.15 Å and 5 Pd (1 at 3.23 and 4 at 3.33 Å)", "Cu": "8 Hf at 2.81 Å and 2 Pd at 3.15 Å"}, "shortest_distances_of_other_pairs_Å": {"Cu–Cu": 3.33}, "lowest_mixture_of_other_formulas": [{"formula": "Hf2Pd", "space_group": "I4/mmm", "share_of_atoms": 0.5, "formation_energy_eV_per_atom": -0.514, "structure_is_from": "the Materials Project"}, {"formula": "HfPdCu", "space_group": "I4mm", "share_of_atoms": 0.5, "formation_energy_eV_per_atom": -0.541, "structure_is_from": "Alexandria"}], "energy_above_that_mixture_meV_per_atom": 95}, "structure": {"cell": {"a": 3.326, "c": 9.544}, "sites": [["Hf", "1a", 0, 0, 0], ["Hf", "2g", 0, 0, 0.3398], ["Pd", "2h", 0.5, 0.5, 0.1694], ["Cu", "1d", 0.5, 0.5, 0.5]], "relaxed_in": "r²SCAN", "before_relaxation": {"source": "a calculated one from the Alexandria database", "space_group": "P4/mmm", "cell": {"a": 3.364, "c": 9.491}, "sites": [["Hf", "1a", 0, 0, 0], ["Hf", "2g", 0, 0, 0.3389], ["Pd", "2h", 0.5, 0.5, 0.1684], ["Cu", "1d", 0.5, 0.5, 0.5]]}}, "notes_on_the_results": {"notes": ["This is the lowest state found from eight collinear starts. The list's distances and energies, per Hf, are from rougher runs with fewer k-points, on the structure relaxed from parallel spins. With the two compared states relaxed and with the full k-points, the lowest of them loses its moments."]}, "run_times": {"relaxation_and_ground_state": ["The learned potential PET-MAD, first guess at the structure, which DFT may not use (6 atoms): 10 s on 4 vCPUs (AMD EPYC).", "r²SCAN single point, 22 runs: from 5 s (6 atoms, 288 k-points, light settings) to 72 s (12 atoms, 144 k-points, spin-polarised, light settings) on 4 vCPUs, summing to 9.8 min.", "r²SCAN relaxation, 2 runs (6 atoms, 384 k-points, spin-polarised, 6 steps): 12 to 17 s each on 16 vCPUs.", "r²SCAN single point with band energies (6 atoms, 392 k-points, bands at 205 k-points): 31 s on 4 vCPUs (Intel Xeon).", "r²SCAN single point with density of states (6 atoms, 243 k-points, 1,944-point k-mesh for the density of states): 8 s on 4 vCPUs (AMD EPYC).", "r²SCAN+SOC single point with density of states (6 atoms, 243 k-points, 1,944-point k-mesh for the density of states): 19 s on 16 vCPUs (AMD EPYC).", "Together these used 55 vCPU-minutes."]}}